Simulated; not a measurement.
{"material": "amorphous Si₆₈H₁₃N₁₂B₇ at 2.071 g/cm³", "family": "covalent amorphous films", "design": {"base": "Si", "second": "H", "second_percent": 13, "third": "B", "third_percent": 7, "fourth": "N", "fourth_percent": 12, "packing": 87}, "nominal_atomic_percent": {"B": 7.0, "H": 13.0, "N": 12.0, "Si": 68.0}, "method": "One cell of this glass, which learned potentials quenched from the melt and DFT then relaxed. One cell's values scatter about the glass's. Springs hindered gas molecules from forming while it was hot, and where there is Si they also hinder any O from bonding to C or H. The density is an input. So fast a quench leaves far more dangling bonds than a real film has, and the composition may really crystallise or unmix. VASP then calculated the cells in r²SCAN+rVV10 at one k-point, without spin. A cell counts as relaxed if no force is over 0.15 eV/Å. A learned potential proposes how the ions follow a strain or a field, and directions in which it slides are pinned. That can leave one cell's modulus a fifth too high. The moduli are Voigt's averages, an upper bound. Neighbours are counted within 0.4 Å of the sum of their covalent radii but not across four-membered rings, and their means are over the atoms other than hydrogen. The mean bond length averages each kind of bond's median, and leaves out bonds to hydrogen. The formation energy is from the elements' crystals and molecules, whose runs had their own cutoff and k-meshes, with no correction. The electrons' responses are plain r²SCAN's. The spectrum is of independent electrons on a finer mesh, with the empty bands raised by HSE06's shift. The index is at 633 nm, from ε∞ in a finite field, with that spectrum's dispersion. A defect's absorption can pull a cell's index below √ε∞.", "check_against_measurements": {"summary": "Against measurements on deposited films, at their measured densities, this method's mean error, and its root-mean-square error in a change, were: Young's modulus 15% high and 31% (9 cases, and 4 with no value); index 31% high and 76% (10 cases, and 7 with no value); dielectric constant κ 4% low and 23% (13 cases, and 1 with no value). Over amorphous materials of all sorts, they were 1% high and 2% for 50 bond lengths, and 1% high and 13% for 53 coordination numbers. The index did no better than predicting no change. No formation energy or thermal conductivity was compared.", "properties": {"Young's modulus": {"bar": "missed, with an error in a change of 31%, against a bar of 22% and 143% for predicting no change", "least_change_taken_as_resolved": "37%"}, "dielectric constant κ": {"bar": "missed, with an error in a change of 23%, against a bar of 15% and 40% for predicting no change", "least_change_taken_as_resolved": "27%"}, "mean bond length": {"bar": "missed, with an error in a change of 2.7% among films, against a bar of 2% and 22% for predicting no change", "least_change_taken_as_resolved": "4%"}, "mean coordination number": {"bar": "missed, with an error in a change of 13% (15% among films), against a bar of 10% and 69% for predicting no change", "least_change_taken_as_resolved": "17%"}}, "failed": {"refractive index": "an error in a change of 76%, against a bar of 3.5% and 18% for predicting no change"}}, "atoms_in_the_cell": {"B": 8, "H": 14, "N": 14, "Si": 76}, "density_g_per_cm3": 2.071, "youngs_modulus_gpa": 95.759, "mean_coordination": 3.796, "mean_bond_length_angstrom": 2.198, "formation_energy_ev_per_atom": 0.014, "pressure_gpa": -3.565, "bulk_modulus_gpa": 55.33, "shear_modulus_gpa": 39.519, "failures": [], "structure_from_the_learned_potential": {"cubic_cell_side_angstrom": 12.492, "positions_angstrom": {"B": [[7.078, 3.62, 12.135], [6.045, 6.987, 11.995], [7.751, 1.589, 7.36], [7.905, 4.523, 5.123], [6.232, 2.103, 7.104], [6.951, 8.515, 3.2], [1.193, 2.631, 0.171], [0.756, 5.116, 6.943]], "H": [[6.705, 2.75, 0.383], [3.208, 12.117, 11.832], [7.993, 3.74, 4.214], [6.713, 1.185, 3.059], [2.524, 2.367, 9.958], [1.308, 1.76, 0.993], [6.907, 8.996, 2.087], [6.02, 2.478, 4.244], [6.356, 4.574, 12.103], [6.688, 10.726, 10.527], [6.743, 4.924, 1.83], [4.581, 10.06, 9.126], [7.779, 0.473, 0.046], [4.493, 4.038, 1.054]], "N": [[2.003, 3.805, 0.282], [0.215, 2.431, 11.614], [2.998, 5.844, 2.192], [5.251, 6.867, 0.732], [7.44, 6.917, 0.053], [3.02, 8.544, 0.834], [5.455, 7.033, 10.642], [3.213, 6.19, 8.948], [2.66, 9.305, 7.522], [2.856, 8.516, 10.374], [2.997, 6.231, 11.853], [0.684, 7.516, 8.911], [6.953, 6.994, 3.184], [1.147, 4.819, 10.152]], "Si": [[1.895, 11.401, 11.853], [7.242, 8.883, 7.963], [6.833, 6.165, 4.736], [11.053, 5.289, 3.821], [9.959, 2.207, 1.272], [3.77, 0.472, 4.293], [2.725, 6.401, 3.894], [3.558, 6.885, 0.888], [11.63, 2.56, 8.271], [0.627, 2.141, 3.792], [11.328, 11.59, 4.654], [3.055, 2.236, 8.57], [3.132, 4.132, 1.605], [7.881, 4.986, 8.859], [7.564, 3.699, 6.895], [9.14, 6.939, 12.313], [0.592, 6.11, 5.068], [12.434, 3.554, 10.257], [10.996, 2.918, 3.299], [7.66, 11.334, 5.06], [1.848, 3.384, 6.824], [10.455, 8.454, 10.936], [10.287, 5.74, 1.544], [11.684, 9.978, 1.465], [3.135, 8.692, 4.141], [1.635, 5.191, 11.786], [11.348, 11.662, 9.142], [12.124, 6.102, 0.139], [3.009, 9.79, 2.09], [1.12, 11.22, 9.573], [10.171, 5.646, 8.997], [7.0, 12.225, 2.921], [6.31, 6.846, 9.055], [2.165, 9.081, 11.882], [4.497, 5.81, 5.483], [1.88, 9.625, 5.945], [12.34, 8.419, 12.314], [5.947, 10.151, 6.4], [10.501, 11.612, 0.185], [5.235, 1.991, 5.411], [4.817, 11.205, 2.977], [1.19, 11.174, 1.64], [10.626, 1.311, 5.022], [0.799, 12.34, 3.641], [8.665, 0.196, 1.222], [8.531, 9.237, 4.313], [9.007, 4.043, 0.206], [6.663, 6.372, 1.611], [4.57, 5.635, 7.938], [9.83, 10.637, 10.627], [8.582, 7.746, 6.201], [1.459, 5.9, 8.714], [3.623, 3.63, 5.303], [12.309, 8.432, 5.341], [2.845, 2.608, 3.369], [1.974, 12.127, 5.796], [8.043, 1.057, 9.252], [7.061, 3.103, 10.204], [11.387, 7.685, 8.904], [8.923, 0.365, 6.317], [5.371, 9.324, 4.312], [10.574, 4.969, 11.196], [10.361, 1.225, 9.719], [0.344, 1.557, 6.191], [3.684, 6.98, 10.43], [11.265, 1.409, 11.933], [10.629, 8.799, 6.962], [7.782, 10.977, 9.533], [10.861, 9.522, 3.666], [11.273, 4.624, 7.231], [10.616, 11.197, 6.949], [1.79, 8.906, 9.018], [4.019, 10.467, 7.814], [9.608, 5.447, 5.659], [2.687, 12.396, 8.112], [5.278, 3.223, 8.503]]}}, "structure_relaxed_by_dft": {"cubic_cell_side_angstrom": 12.492, "positions_angstrom": {"B": [[7.045, 3.623, 12.179], [6.042, 6.993, 11.968], [7.786, 1.525, 7.364], [7.807, 4.482, 5.218], [6.259, 1.93, 7.056], [6.939, 8.379, 3.24], [1.22, 2.643, 0.148], [0.733, 5.132, 6.934]], "H": [[6.645, 2.792, 0.469], [3.325, 12.055, 11.8], [8.044, 3.665, 4.344], [6.757, 1.159, 3.099], [2.704, 2.414, 9.902], [1.349, 1.762, 0.961], [6.875, 8.896, 2.139], [5.995, 2.355, 4.294], [6.341, 4.6, 12.113], [6.745, 10.716, 10.608], [6.665, 4.828, 1.774], [4.633, 10.088, 9.127], [7.768, 0.529, 0.052], [4.517, 4.039, 1.05]], "N": [[2.008, 3.828, 0.279], [0.225, 2.449, 11.602], [2.986, 5.846, 2.172], [5.247, 6.853, 0.701], [7.447, 6.905, 0.031], [3.02, 8.56, 0.816], [5.459, 7.044, 10.619], [3.22, 6.18, 8.921], [2.706, 9.314, 7.496], [2.864, 8.529, 10.35], [2.987, 6.252, 11.833], [0.718, 7.543, 8.905], [6.912, 6.846, 3.15], [1.126, 4.849, 10.147]], "Si": [[1.971, 11.418, 11.81], [7.267, 8.903, 7.964], [6.553, 5.824, 4.504], [10.946, 5.372, 3.882], [9.982, 2.216, 1.297], [3.724, 0.405, 4.204], [2.635, 6.436, 3.845], [3.554, 6.9, 0.869], [11.471, 2.664, 8.317], [0.585, 2.234, 3.801], [11.393, 11.558, 4.689], [3.12, 2.267, 8.471], [3.146, 4.131, 1.594], [7.884, 4.973, 8.948], [7.54, 3.648, 7.001], [9.152, 7.008, 12.337], [0.546, 6.121, 5.055], [12.398, 3.601, 10.281], [10.911, 2.965, 3.358], [7.688, 11.257, 5.024], [1.78, 3.385, 6.796], [10.49, 8.478, 10.927], [10.241, 5.78, 1.593], [11.72, 10.006, 1.47], [3.116, 8.712, 4.111], [1.613, 5.224, 11.794], [11.395, 11.772, 9.152], [12.106, 6.098, 0.191], [3.037, 9.817, 2.068], [1.154, 11.268, 9.545], [10.164, 5.661, 9.056], [7.039, 12.198, 2.917], [6.343, 6.869, 9.053], [2.153, 9.084, 11.859], [4.357, 5.796, 5.448], [1.905, 9.651, 5.917], [12.354, 8.411, 12.328], [5.966, 10.126, 6.377], [10.508, 11.61, 0.161], [5.13, 1.901, 5.426], [4.879, 11.136, 2.965], [1.242, 11.241, 1.582], [10.607, 1.279, 5.012], [0.754, 12.426, 3.565], [8.672, 0.204, 1.205], [8.534, 9.133, 4.318], [8.979, 4.05, 0.282], [6.643, 6.282, 1.55], [4.592, 5.685, 7.912], [9.874, 10.656, 10.58], [8.81, 7.881, 6.333], [1.457, 5.913, 8.701], [3.579, 3.579, 5.294], [12.363, 8.458, 5.34], [2.823, 2.591, 3.337], [1.939, 12.114, 5.783], [8.014, 1.064, 9.285], [7.038, 3.1, 10.252], [11.439, 7.721, 8.916], [8.917, 0.266, 6.314], [5.374, 9.238, 4.328], [10.562, 4.996, 11.253], [10.301, 1.284, 9.787], [0.295, 1.54, 6.148], [3.687, 6.99, 10.408], [11.288, 1.409, 11.981], [10.776, 8.877, 7.013], [7.787, 10.976, 9.561], [10.873, 9.519, 3.672], [11.225, 4.701, 7.224], [10.698, 11.25, 6.976], [1.819, 8.939, 8.994], [4.073, 10.472, 7.8], [9.476, 5.566, 5.716], [2.745, 12.418, 8.061], [5.342, 3.323, 8.452]]}}, "run_times": ["melt and quenches on learned NEPs in LAMMPS, and an anneal on PET-MAD-S 1.6, 6 runs (108 to 112 atoms): 5,377 to 7,640 s each on 4 vCPUs (AMD EPYC).", "r²SCAN+rVV10 relaxation in VASP, 6 runs (108 to 112 atoms): 650 to 1,314 s each on 16 vCPUs (AMD EPYC).", "r²SCAN response to a field in VASP, 4 runs (108 to 112 atoms): 1,835 to 3,854 s each on 16 vCPUs (AMD EPYC, Intel Xeon).", "r²SCAN+rVV10 force constants in VASP, 4 runs (108 to 112 atoms): 859 to 1,162 s each on 16 vCPUs (AMD EPYC).", "r²SCAN+rVV10 elastic constants in VASP, 6 runs (108 to 112 atoms): 1,097 to 1,935 s each on 16 vCPUs (AMD EPYC).", "HSE06 levels in VASP, 4 runs (108 to 112 atoms): 122 to 246 s each on 16 vCPUs (AMD EPYC, Intel Xeon).", "r²SCAN optical spectrum in VASP, 4 runs (108 to 112 atoms): 466 to 1,139 s each on 16 vCPUs (AMD EPYC, Intel Xeon).", "r²SCAN response to a field in VASP (again, by damped steps, as the Born charges had missed their sum rule), 2 runs (108 to 112 atoms): 3,956 to 5,017 s each on 16 vCPUs (AMD EPYC, Intel Xeon)."]}